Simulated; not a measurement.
{"subject": "In₂O₃ with Tl on 3.12% of the In sites (9.5×10²⁰ cm⁻³)", "series": ["Dopants on 3.12% of the In sites of In₂O₃ (9.5×10²⁰ cm⁻³)", "Tl on In in In₂O₃"], "host": {"name": "In₂O₃", "space_group": "Ia-3", "conventional_vectors_ang": {"a": [0.0, 0.0, -10.157], "b": [0.0, 10.157, 0.0], "c": [10.157, 0.0, 0.0]}, "about": "Its lattice was relaxed beforehand in our DFT code, with r²SCAN.", "conduction_edge_at": "Γ", "valence_edge_at": "0.19 of the way from Γ to H"}, "cell": {"about": "One neutral dopant in a periodic cell with the undoped lattice, so the dopants form an ordered array, all of them substitutional, with no pairs, clusters or compensating defects. It doesn't show whether so much can be dissolved, or how much of it would be active in a real sample. In particular, one neutral dopant can't form a negative DX centre by taking another's electron.", "formula": "In31O48Tl", "nearest_dopants_apart_ang": 10.2, "vectors_ang": [[10.157, 0.0, 0.0], [0.0, 10.157, 0.0], [0.0, 0.0, 10.157]]}, "structure": {"method": "r²SCAN in VASP 6.6.1 (our patched build), on a k-mesh of 3×3×3, through Γ, with our own optimiser. PBEsol first relaxed 12 starts with no symmetry in a cell of 80 atoms: the dopant on each of the 2 distinct sites, and on the best one or two, with its neighbours moved out or in, with a bond broken in either of two ways, and shaken. r²SCAN then relaxed the lowest few there, each with the symmetry that it nearly had, and the best once more with no symmetry and a bond stretched. A form with less symmetry is taken only if it's lower by about 0.03 eV. In r²SCAN, a dopant whose valence differs from the replaced atom's began with a moment, and unless one is given lost it, or was lower without it. A hybrid's own relaxation, which wasn't run, might trap a carrier that this leaves free.", "site": "In 24d, beside 6 O", "point_group": "2", "keeps_the_site's_symmetry": true, "dopant's_move_ang": 0.02, "bonds_ang": ["O 2.192", "O 2.192", "O 2.291", "O 2.291", "O 2.299", "O 2.299"], "the_replaced_atom's_bonds_ang": ["O 2.135", "O 2.135", "O 2.205", "O 2.205", "O 2.228", "O 2.228"], "atoms_near_the_dopant_ang": ["Tl 0.000 0.000 0.000", "O -1.569 -1.005 -1.156", "O -1.569 1.005 1.156", "O 0.845 -1.377 1.625", "O 0.845 1.377 -1.625", "O 1.262 -1.475 -1.233", "O 1.262 1.475 1.233", "In 2.222 0.009 2.547", "In 2.222 -0.009 -2.547", "In 2.221 -2.546 0.349", "In 2.221 2.546 -0.350", "In -0.336 -2.212 -2.556", "In -0.336 2.212 2.556", "O 3.558 0.965 -1.115", "O 3.558 -0.965 1.115", "In -2.885 -0.005 -2.555", "In -2.885 0.005 2.555", "In -0.326 -2.890 2.547", "In -2.883 -2.554 -0.341", "In -0.326 2.890 -2.547", "In -2.883 2.554 0.341", "O -1.445 -1.339 3.500", "O -1.445 1.339 -3.500", "O 0.869 -0.975 -3.969", "O 0.869 0.974 3.969"], "other_forms": [{"energy_over_it_eV": 0.06, "site": "In 8b, beside 6 O", "point_group": "-3", "keeps_the_site's_symmetry": true, "dopant's_move_ang": 0.0, "bonds_ang": ["O 2.262", "O 2.262", "O 2.262", "O 2.262", "O 2.262", "O 2.262"]}], "notes": ["Another site or form lies close, and the other methods might prefer it."]}, "lattice_strain": {"method": "r²SCAN in VASP 6.6.1 (our patched build): the doped cell's stress, less the undoped cell's and corrected for the plane waves' cutoff and the forces left on its atoms, over the host's stiffness. This is the strain that would free the cell, to first order, averaged over the dopant's orientations. It includes the free carriers' own effect. The bands below are at the undoped lattice, and the gap's further change is the undoped host's under this strain, in r²SCAN.", "known_error": "Against measured lattices, for 17 dopants in Si, Ge, diamond, GaAs, GaSb and two oxides, the median error in the strain over the dopants' density was 0.25 Å³, or 9%, with every sign right, which passed our check. In those oxides, Nb's in SrTiO₃ was 1% too large, and Sn's in In₂O₃ 37% too small. It has no layered host.", "mean_linear_strain_percent": 0.138, "linear_strain_over_the_dopants'_density_ang3": 1.45, "gap's_further_change_eV": -0.023}, "bands": {"method": "Each method is a self-consistent run in VASP 6.6.1 (our patched build) on the structure above, with a Gaussian smearing of 0.08 eV and no spin–orbit coupling. Our own script unfolds its orbitals by projecting them on the host's Bloch states. A doped cell's band edge is where most of the weight of the host's edge state has gone, so the dopant's own states may lie in the gap beyond it. Where the dopant splits degenerate states, an edge or valley is the mean of those that fold onto one k-point of the cell. Changes are from the same cell with no dopant, and an edge's own shift is against the mean potential at the cores of the host's atoms beyond the dopant's neighbours. A share on an atom is that of the weight within all the atoms' spheres. Carriers count as free where over half of their orbital (or 35%, if that gives a whole number of them) lies on the host's few states nearest the edge, or nearly all on its nearest dozen, and the edge itself holds some. Two filled orbitals that share one such state evenly count as one. The plane waves reach 430 eV, with the PAW files In_d_GW, O_GW and Tl_d_GW. The array folds host states near the conduction edge onto each other, and the dopant's self-consistent potential mixes them. The scattering potential is the root-mean-square matrix element between those that first become nearly level, about 1.21 eV from the edge and 0.62 Å⁻¹ apart, times the cell's volume. Where a second band is nearly level at the same wavevector, the mean includes the element with it too, which may be zero by symmetry. In the Born approximation the rate of scattering between them goes as its square. It isn't a mobility, and says nothing of scattering between other states. It's left out where the dopant mixes them strongly with further levels.", "known_error": "For 11 isovalent dopants in tetrahedral hosts and In₂O₃, HSE06's change of gap, with the lattice free, always had the measured sign, and a median error of 0.02 eV, or 18% (15 to 34% in the meta-GGAs). It missed our check on the differences between one host's dopants. In our tests on F in ZnO and Al in Si, a cutoff of 620 eV with finer grids moved the meta-GGAs' change of gap, Fermi level and mass by at most 1%. For Al in 54 atoms of Si, a finer k-mesh moved HSE06's by 3%, 1% and under 1%. The array's shape matters. For 147 dopants in two shapes of cell, scaled to one concentration, r²SCAN's change of gap differed by a median of 0.012 eV (28% of it), and for one in ten by over 0.04 eV, or more than its own size. ", "HSE06, a screened hybrid": {"k_mesh": "2×2×2, shifted off Γ", "spin": "It was run without spin.", "outcome": "It gives no free carriers.", "undoped_gap_eV": 2.587, "gap_change_eV": -0.078, "conduction_edge": {"shift_eV": -0.073, "weight_kept_percent": 99, "on_the_dopant_percent": 4.4}, "valence_edge": {"shift_eV": 0.005, "weight_kept_percent": 99, "on_the_dopant_percent": 1.2, "split_between": [{"shift_eV": -0.004, "weight_percent": 73}, {"shift_eV": 0.072, "weight_percent": 22}]}, "gap_between_the_cell's_filled_and_empty_bands_at_the_k_points_run_eV": 2.442, "conduction_band_at_the_level_that_one_electron_for_each_dopant_would_reach": {"slope_over_the_undoped_band's": 0.99, "with_only_the_seven_nearest_put_down_to_the_array": 0.99, "with_the_array's_own_slowing": 0.97, "weight_kept_percent": 96, "on_the_dopant_percent": 6.3, "mostly_in_its_shell": "s", "on_the_replaced_atom_when_undoped_percent": 1.6}, "scattering_potential_for_electrons_eV_ang3": 84.0, "notes": ["The cell's own gap is narrower than that between these edges, since other states lie between them."]}, "r²SCAN, a meta-GGA": {"k_mesh": "3×3×3, through Γ", "spin": "It was run without spin.", "outcome": "It gives no free carriers.", "undoped_gap_eV": 1.647, "gap_change_eV": -0.075, "conduction_edge": {"shift_eV": -0.069, "weight_kept_percent": 99, "on_the_dopant_percent": 3.8}, "valence_edge": {"shift_eV": 0.006, "weight_kept_percent": 99, "on_the_dopant_percent": 1.2, "split_between": [{"shift_eV": -0.001, "weight_percent": 72}, {"shift_eV": 0.063, "weight_percent": 23}]}, "gap_between_the_cell's_filled_and_empty_bands_at_the_k_points_run_eV": 1.515, "conduction_band_at_the_level_that_one_electron_for_each_dopant_would_reach": {"slope_over_the_undoped_band's": 0.99, "with_only_the_seven_nearest_put_down_to_the_array": 0.98, "with_the_array's_own_slowing": 0.96, "weight_kept_percent": 95, "on_the_dopant_percent": 5.8, "mostly_in_its_shell": "s", "on_the_replaced_atom_when_undoped_percent": 1.7}, "scattering_potential_for_electrons_eV_ang3": 81.0, "notes": ["The cell's own gap is narrower than that between these edges, since other states lie between them."]}, "TASK, a meta-GGA made for band gaps": {"k_mesh": "3×3×3, through Γ", "spin": "It was run without spin.", "outcome": "It gives no free carriers.", "undoped_gap_eV": 2.672, "gap_change_eV": -0.132, "conduction_edge": {"shift_eV": -0.126, "weight_kept_percent": 97, "on_the_dopant_percent": 7.1}, "valence_edge": {"shift_eV": 0.006, "weight_kept_percent": 99, "on_the_dopant_percent": 1.2, "split_between": [{"shift_eV": 0.0, "weight_percent": 73}, {"shift_eV": 0.066, "weight_percent": 22}]}, "gap_between_the_cell's_filled_and_empty_bands_at_the_k_points_run_eV": 2.48, "conduction_band_at_the_level_that_one_electron_for_each_dopant_would_reach": {"slope_over_the_undoped_band's": 0.94, "with_only_the_seven_nearest_put_down_to_the_array": 0.92, "with_the_array's_own_slowing": 0.84, "weight_kept_percent": 82, "on_the_dopant_percent": 15.0, "mostly_in_its_shell": "s", "on_the_replaced_atom_when_undoped_percent": 1.7}, "scattering_potential_for_electrons_eV_ang3": 160.0, "notes": ["The cell's own gap is narrower than that between these edges, since other states lie between them."]}, "LAK, a meta-GGA made for gaps and bonding": {"k_mesh": "3×3×3, through Γ", "spin": "It was run without spin.", "outcome": "It gives no free carriers.", "undoped_gap_eV": 1.913, "gap_change_eV": -0.082, "conduction_edge": {"shift_eV": -0.078, "weight_kept_percent": 99, "on_the_dopant_percent": 4.4}, "valence_edge": {"shift_eV": 0.005, "weight_kept_percent": 99, "on_the_dopant_percent": 1.1, "split_between": [{"shift_eV": -0.002, "weight_percent": 73}, {"shift_eV": 0.063, "weight_percent": 22}]}, "gap_between_the_cell's_filled_and_empty_bands_at_the_k_points_run_eV": 1.773, "conduction_band_at_the_level_that_one_electron_for_each_dopant_would_reach": {"slope_over_the_undoped_band's": 0.98, "with_only_the_seven_nearest_put_down_to_the_array": 0.98, "with_the_array's_own_slowing": 0.95, "weight_kept_percent": 94, "on_the_dopant_percent": 7.0, "mostly_in_its_shell": "s", "on_the_replaced_atom_when_undoped_percent": 1.7}, "scattering_potential_for_electrons_eV_ang3": 92.0, "notes": ["The cell's own gap is narrower than that between these edges, since other states lie between them."]}, "agreement": "The methods agree on the number of free carriers. At the undoped lattice the gap narrows in HSE06, r²SCAN, TASK and LAK."}, "run_times": ["PBEsol relaxation of a doped cell in VASP, 12 runs (80 atoms): 260 to 904 s each on 8 vCPUs (AMD EPYC, Intel Xeon).", "r²SCAN relaxation of a doped cell in VASP, 3 runs (80 atoms): 1,145 to 3,430 s each on 32 vCPUs (AMD EPYC, Intel Xeon).", "r²SCAN bands of the doped cell in VASP (80 atoms): 2,318 s on 32 vCPUs (AMD EPYC).", "r²SCAN bands of the undoped cell in VASP (80 atoms): 659 s on 32 vCPUs (AMD EPYC).", "TASK bands of the doped cell in VASP (80 atoms): 3,725 s on 32 vCPUs (AMD EPYC).", "the undoped cell's bands in VASP, with no result: 1,878 s on 32 vCPUs (Intel Xeon).", "TASK bands of the undoped cell in VASP (80 atoms): 966 s on 32 vCPUs (AMD EPYC).", "LAK bands of the doped cell in VASP (80 atoms): 2,621 s on 32 vCPUs (AMD EPYC).", "LAK bands of the undoped cell in VASP (80 atoms): 661 s on 32 vCPUs (Intel Xeon).", "HSE06 bands of the doped cell in VASP (80 atoms): 9,063 s on 32 vCPUs (AMD EPYC).", "HSE06 bands of the undoped cell in VASP (80 atoms): 4,072 s on 32 vCPUs (AMD EPYC).", "r²SCAN stress of the doped cell in VASP (80 atoms): 809 s on 32 vCPUs (Intel Xeon).", "r²SCAN stress of the undoped cell in VASP (80 atoms): 1,470 s on 16 vCPUs (AMD EPYC)."]}